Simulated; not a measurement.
{"formula": "Rh6IrCu", "space_group": "C2/m", "property": "electric field gradients and quadrupole couplings", "method": {"name": "r²SCAN", "program": "dft", "known_error": "These runs use's own PAW data, which differ from the ground state's."}, "notes": ["The gradients are for atoms at rest. Vzz is the tensor's principal value of largest size. A coupling is the size of eQVzz/h, for the isotope's tabulated quadrupole moment Q (Stone, IAEA, INDC(NDS)-0833, 2021). A site's number counts its element's sites in the structure's order.", "Spin–orbit coupling is left out, which can move the gradients at and beside Ir. In our tests it moved some heavy elements' by next to nothing, and Bi's in Bi₂Se₃ by over half."], "caution": "Some of these results are doubtful; see the notes after them.", "values": {"sites": {"Rh1": {"Vzz_1e21_V_per_m2": -1.76, "asymmetry": 0.97}, "Rh2": {"Vzz_1e21_V_per_m2": -0.97, "asymmetry": 0.95}, "Rh3": {"Vzz_1e21_V_per_m2": -0.79, "asymmetry": 0.15}, "Ir": {"Vzz_1e21_V_per_m2": -2.3, "asymmetry": 0.97, "isotope": "191Ir", "quadrupole_coupling_size_MHz": 45.3, "highest_NQR_line_MHz": 26.0}, "Cu": {"Vzz_1e21_V_per_m2": 0.77, "asymmetry": 0.82, "isotope": "63Cu", "quadrupole_coupling_size_MHz": 4.1, "highest_NQR_line_MHz": 2.27}}}, "structure": {"cell": {"a": 8.446, "b": 3.788, "c": 7.594, "beta": 116.75}, "sites": [["Rh", "4i", 0.2465, 0, 0.8716], ["Rh", "4i", 0.2522, 0, 0.3781], ["Rh", "4i", 0.4984, 0, 0.7527], ["Ir", "2a", 0, 0, 0], ["Cu", "2c", 0, 0, 0.5]], "relaxed_in": "r²SCAN", "starting_structure": "a calculated one from the Alexandria database"}, "ground_state": {"method": "r²SCAN", "program": "dft", "energy_above_hull_meV_per_atom": 20, "magnetic_order": "none"}, "notes_on_the_results": {"notes": ["By Löwdin's projections in the DFT code, Ir's d orbitals hold 7.81 electrons, and dxy + dx²−y² − (dxz + dyz)/2 − dz² is −0.06, with z along the axis of Vzz. These counts move charge from anions to cations, so they compare only between sites with like neighbours, and to about 0.03 electron. A positive imbalance makes Vzz more positive, but uneven p orbitals, which aren't counted, often outweigh it.", "The gradient at Ir is less sure than the known error says.", "At Rh1, Rh2, Rh3 and Cu, a coarser mesh of k-points may change the gradient by up to a quarter, or by 0.04 × 10²¹ V/m² where it is small.", "Where the asymmetry is near 1, Vzz's sign and axis say little."]}, "run_times": {"this_property": ["r²SCAN single point with electric field gradients (8 atoms, 3,888 k-points): 44 s on 16 vCPUs (Intel Xeon).", "r²SCAN single point with electric field gradients on a coarser k-mesh as a check (8 atoms, 1,944 k-points): 73 s on 4 vCPUs (Intel Xeon).", "r²SCAN single point (8 atoms, 882 k-points): 15 s on 16 vCPUs (AMD EPYC).", "Together these used 21 vCPU-minutes."]}}